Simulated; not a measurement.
{"formula": "LaInGeS4", "space_group": "P2_1", "property": "point defect", "of": {"defect": "Ge vacancy"}, "method": {"name": "r²SCAN+rVV10 supercell at one k-point, searched from several starting structures in PBEsol, corrected for its size, and set against HSE06's band edges", "program": "VASP 6.6.1, with our DFT code for the band edges and the permittivity, and pydefect 0.10.1 for the correction"}, "notes": ["Charges from +4 to −4 were calculated, in a supercell of 56 atoms whose images lie 11.3 Å apart. There, at one mean-value k-point, away from Γ, VASP relaxed 49 defect structures with PBEsol, and then, with r²SCAN+rVV10, the best at each charge that the defect held. A relaxation stops, often at its first step in the second functional, once it is predicted to gain under 4 meV more in the first or 8 meV in the second, and that gain is counted. One that runs out of steps may have up to 50 meV left. The size correction (after Kumagai and Oba) uses a static permittivity of 15.1 to 19.4 by axis.", "The remaining notes are on the crystal's structure and ground state.", "The gap in r²SCAN+rVV10 is typically 20 to 30% too narrow, by our tests."], "caution": "Some of these results are doubtful; see the notes after them.", "values": {"host_band_gap_eV": 2.17, "stable_charges": null, "transition_levels": [{"charges": "+4/+1", "above_valence_band_eV": null, "below_conduction_band_eV": null}, {"charges": "+1/0", "above_valence_band_eV": null, "below_conduction_band_eV": null}, {"charges": "0/-1", "above_valence_band_eV": null, "below_conduction_band_eV": null}, {"charges": "-1/-2", "above_valence_band_eV": null, "below_conduction_band_eV": null}], "formation_energy_with_fermi_level_at_valence_band_top_eV": {"+4": null, "+3": 1.42, "+2": 1.4, "+1": 1.47, "0": null, "-1": null, "-2": 2.52, "-3": 5.39, "-4": 6.93}, "formation_energy_with_fermi_level_in_mid_gap_eV": 0.35, "growth_for_these_energies": {"favours_the_defect": "most", "chemical_potentials_from_elements_at_0_K_eV": {"Ge": 0.0}, "in_equilibrium_with": ["the phases into which the crystal would decompose, in its place", "elemental Ge"]}, "unpaired_electrons": {"+4": 0, "+1": 1, "0": 0, "-1": null, "-2": 0}}, "structure": {"cell": {"a": 6.658, "b": 6.712, "c": 8.517, "beta": 107.42}, "sites": [["La", "2a", 0.2355, 0, 0.0554], ["In", "2a", 0.2801, 0.0933, 0.5676], ["Ge", "2a", 0.2111, 0.5316, 0.8064], ["S", "2a", 0.0244, 0.2744, 0.2364], ["S", "2a", 0.0147, 0.2599, 0.7778], ["S", "2a", 0.4046, 0.5675, 0.0688], ["S", "2a", 0.4103, 0.5181, 0.6423]], "relaxed_in": "r²SCAN+rVV10", "starting_structure": "a calculated one from the Open Quantum Materials Database"}, "ground_state": {"method": "r²SCAN+rVV10", "program": "our DFT code", "energy_above_hull_meV_per_atom": 126, "magnetic_order": "none"}, "notes_on_the_results": {"notes": ["Aligned by the mean electrostatic potential, HSE06's valence-band top lies 0.21 eV below r²SCAN+rVV10's, and its conduction-band bottom 0.23 eV above r²SCAN+rVV10's, whose gap is 1.73 eV with the supercell's settings. Unless it is said below, a deep level stays put while those edges move, so its depth changes by that edge's shift.", "At a charge of −2, one In atom nearby moves 3.4 Å, into the empty site, and then has 4 S at 2.37 to 2.53 Å. At a charge of −1, with one unpaired electron and 43% of the atoms' spin on one In, one In atom nearby moves 3.5 Å, into the empty site, and then has 4 S at 2.37 to 2.62 Å. At a charge of +1, with one unpaired electron and 46% of the atoms' spin on one In, one In atom nearby moves 2.5 Å towards the site, and then has 3 S at 2.41 to 2.66 Å, and two S have formed a bond of 2.09 Å. At a charge of +4, one In atom nearby moves 2.9 Å, and then has 4 S at 2.38 to 2.60 Å, and 3 atoms have between them formed 2 S–S bonds of 2.07 to 2.10 Å.", "At a charge of −4 it or the atoms near it can rearrange, but the best such structure that was found misses being stable by 0.07 eV where it comes nearest: its 4 nearest S (at first 2.20 to 2.23 Å away) move by up to 0.3 Å outwards.", "These energies put the crystal 126 meV per atom above its competing phases of other formulas, so it is taken as level with them, which narrows the chemical potentials' range or fixes them.", "At a charge of −2 or above, the vacancy's holes can bond the anions around it in many ways. So further starting structures brought those anions together, or moved one towards the empty site. The most promising new structures, if any, were also relaxed in r²SCAN+rVV10, and count where it finds them clearly lower. A still lower one isn't ruled out. Much of the conduction-band bottom lies on La, whose 4f levels r²SCAN+rVV10 misplaces, so the defect's levels are less sure than usual. That near the valence-band top, and at so high a charge, (+4/+1) may not lie in the gap at all, given the error of the correction for the cell's size.", "Where this defect's charge is +4, an atom has left its site, or a carrier lies some way off, so the defect has no clear centre. The size correction's point charge is then put at whichever of several places, among the defect's parts, makes the correction largest. One point charge describes so extended a defect only roughly, so that energy and its levels are less sure.", "The closed shell at a charge of 0 came out unstable beside a stable open one, from whose structure it wasn't started. So a lower form or spin of it may have been missed, and its energy and levels aren't settled.", "These numbers aren't settled, and are only for information. With the Fermi level at the valence-band top, the formation energy came out at 1.85 eV at a charge of 0.", "With the Fermi level near enough to the conduction-band bottom its energy is below zero, so it would form until it had pushed the Fermi level back. No growth is in equilibrium with so unstable a crystal. Its own atoms' chemical potentials are on average 0.13 eV higher than those that are used, and one element's may be many times that, which would shift the formation energies, but not the levels.", "The size correction reaches 2.0 eV, so the energy at a charge of −4 is less sure. The level (+4/+1) lies inside r²SCAN's own valence band, and would leave the gap if it moved with that edge to HSE06's. By this method, the last hole at a charge of +4 is bound hardly more deeply, if at all, than one that traps itself in the perfect crystal, which gains perhaps 0.22 eV with its self-interaction avoided. So it may belong or pass to the host, and that charge may not be stable. Its structure at a charge of 0 isn't described here, and may differ by bonds that are broken or made. At a charge of −2 and −1 it has in effect become In on Ge's site beside a vacancy of In. No barrier to that change was calculated, so a plain vacancy may persist, with other levels. Only the nearest neighbours are listed, so longer bonds may be left out.", "At one or more charges, the potentials at the distant atoms, on which the correction for the supercell's size is aligned, disagree among themselves. So that correction is unusually uncertain there, and the values that it's likeliest to spoil aren't given.", "At some charges this defect may be lower with a carrier that traps itself beside it, since such a trap wasn't sought at every charge. So the values that this is likeliest to change aren't given, and the others are for the structures that were found.", "The remaining notes are on the crystal's structure and ground state.", "The crystal's relaxation moved far from the starting structure."], "on_the_method": {"known_error": "This sort of defect wasn't checked systematically, but donors' levels deeper than 0.1 eV were 0.4 eV from measured ones on average, and anion vacancies' 0.6 eV; formation energies were 0.5 eV off for Schottky and Frenkel pairs, nearly all in halides, and a like calculation of neutral oxygen vacancies was 0.8 eV off."}}, "run_times": {"this_property": ["Our DFT code, r²SCAN single point (14 atoms, 24 k-points): 12 s on 4 vCPUs (AMD EPYC).", "Our DFT code, r²SCAN single point (14 atoms, 120 k-points): 12 s on 16 vCPUs (AMD EPYC).", "Our DFT code, r²SCAN single point with band energies, 2 runs (14 atoms, 24 k-points): 17 s (bands at 74 k-points) and 19 s (bands at 85 k-points) on 16 vCPUs (AMD EPYC).", "Our DFT code, r²SCAN single point with band energies (14 atoms, 60 k-points, bands at 4 k-points): 20 s on 4 vCPUs (AMD EPYC).", "Our DFT code, HSE06 single point with band energies (14 atoms, 24 k-points, bands at 4 k-points): 2.7 min on 16 vCPUs (AMD EPYC).", "Our DFT code, r²SCAN DFPT Γ-point phonons, permittivity and Born charges with their ground state (14 atoms, 48 k-points, further k-points of its own for the field's response): 83 s on 16 vCPUs (AMD EPYC).", "pydefect, finite-size charge corrections, 52 runs: 2 to 3 s each on 4 vCPUs, summing to 2.0 min.", "Its runs, timed or not, include those on the perfect crystal, and any on an element, but not those behind its hull of competing phases."]}}